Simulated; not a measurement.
{"step": "NbCl5* + Si* → NbCl4* + SiCl*", "face": "NbSi₂(10-12)", "about": "Part of a network of reactions for the thermal atomic layer deposition of NbSi2 on itself. The slab was cut from the crystal at rev-vdW-DF2's lattice (a = 4.810, c = 6.607 Å), and is 7.6 Å thick, with its lowest 52% of atoms held and Si outermost. In rev-vdW-DF2 it had the lowest surface energy, by only 1 to 3%, of 24 endings of 6 low-index faces that aren't polar, each in its smallest cell, at chemical potentials midway between those of the film's equilibria with its two neighbouring solids. In rev-vdW-DF2's tests of this slab with Cl, CO and an adatom, a finer k-mesh than the energies' moved an energy of adsorption by up to 0.006 eV (0.5%), a wider cell (where the site was the same) by 0.01 eV (1.0%), and more held layers by 0.03 eV (2.5%), where the percentages are of those energies' mean size.", "method": "Plane-wave PAW DFT in our DFT code. rev-vdW-DF2 made the structures and vibrations, from starts that learned potentials proposed, and r²SCAN+rVV10, optB88-vdW and RPBE are single points on those structures. optB88-vdW is close kin to rev-vdW-DF2, so their agreement shows little, and RPBE has no dispersion, so it binds large fragments too weakly. A star marks what is adsorbed. Each fragment is alone in its cell on a clean face, where a film that grows is crowded and rough. Energies are electronic, with no zero-point energy unless they say so. The slab is Nb27Si60, with its lowest 45 atoms held, in a cell of 1.53 nm² by 25 Å, with a dipole correction. Its k-mesh is 2×2 shifted for structures and 3×3 shifted for energies, which are extrapolated from a Gaussian smearing of 0.2 eV. Each energy had a search for lower electronic states. rev-vdW-DF2's also tested for a magnet, and the other methods have spin only where it found one. Wavenumbers are with the slab held still, so by the reduced mass the stretch of a bond to one of its atoms is too low, by up to about half where that atom is much the lighter. Reactants and products are each at their lowest found, and apart, from runs that aren't among those timed here. For a metal complex that any cycle doses, a whole silane, H2, O2, O3 and N2O, that is only among the forms in which it lands from the gas. Atoms count as bonded within 1.22 times the sum of their covalent radii plus 0.1 Å, and hollows of different stacking aren't told apart.", "search": "The learned potential PET-MAD began 18 scans and 40 guesses with the bonds half made, and refined the lowest, which it also tried at 24 other places. Another learned potential climbed from 32 copies of the lowest tops. DFT tried 3 of the lowest paths, and a lower one may exist. Moves between sites and conformers are taken to be faster than the step. One calculator jumped between all these structures, which is the likely cause of any warning on its trajectory's energy.", "known_errors": ["Against 15 barriers of small molecules on Ru, Rh, Ir and NiAl, derived from measurements (three are those of functionals that match molecular beams, one of them RPBE), the mean absolute error was 0.41 eV (46% of the mean size) in rev-vdW-DF2, 0.50 (55%) in r²SCAN+rVV10, 0.35 (39%) in optB88-vdW and 0.16 (18%) in RPBE. On average rev-vdW-DF2 put the 7 from the gas 0.56 eV (77%) too low, the 5 splittings on the surface 0.29 eV (31%) too low and the 3 recombinations 0.28 eV (22%) too high. In rev-vdW-DF2, 29 differences between them of over 0.2 eV (0.87 on average) were 58% off, and 86% had the right sign. So rev-vdW-DF2 missed our pass mark (0.2 eV and 25%, with differences under 50% off and 85% right in sign). RPBE met it. Trends between faces are barely tested. No measured case had a halogen, a precursor or a large ligand, or was on Mo or a silicide.", "In all 26 whole reactions that were checked against tabulated enthalpies (of metal halides, carbonyls and RuO₄), all four methods put the way from the gaseous precursor to the film too far uphill, by a mean 1.6 to 1.9 eV a molecule (47% to 57% of the mean size). Their spread doesn't show this error, and how it's shared among the steps is unknown.", "A random 162 steps were searched again on PET-MAD alone, about three times as hard and from another seed. In rev-vdW-DF2 its top was over 0.1 eV lower (about 14% of a typical barrier) in 24, and that much higher in 11. Only 10 of the lower ones were converged saddles that lead to the products, and those were at most 0.5 eV lower.", "As a test of the program alone, VASP made r²SCAN+rVV10 single points on the same structures for 1099 steps of smaller fragments without spin. Its barriers differed from our DFT code's by a mean 0.004 eV (0.6% of their mean size), and by at most 0.03."], "outcome": "The top is a saddle that was converged on DFT's forces, with a negative curvature along its mode. DFT relaxations from its two sides gave the structures before and after it. Those could stop at 0.05 eV/Å, so either may be a shelf and no true minimum.", "top_above_the_reactants_eV": {"rev-vdW-DF2": 1.08, "r²SCAN+rVV10": 1.04, "optB88-vdW": 1.14, "RPBE": 1.4, "range": "0.36 eV, 31% of their mean size (0.10 eV without RPBE)"}, "reaction_energy_eV": {"rev-vdW-DF2": -0.55, "r²SCAN+rVV10": -0.63, "optB88-vdW": -0.44, "RPBE": -0.67, "range": "0.23 eV, 40% of their mean size (0.19 eV without RPBE)", "signs": "agree"}, "rates": {"about": "By transition-state theory, at kT/h over the highest in free energy of the top and the two sides, with no tunnelling, diffusion or count of equivalent paths. Where two fragments meet, a constant is per site, and is to be multiplied by both coverages. The adsorbate's atoms vibrate harmonically on a rigid slab, with imaginary modes and those under 50 cm⁻¹ raised to that, which understates the entropy of what is loosely bound.", "°C": [200, 300, 400], "forward": {"rev-vdW-DF2_zero_point_change_to_the_top_eV": 0.0, "rev-vdW-DF2_prefactor_over_the_top_at_300_°C_per_s": "1.5e+12", "log10_rate_constant_per_s": {"rev-vdW-DF2": [0.7, 2.7, 4.1], "r²SCAN+rVV10": [1.1, 3.1, 4.4], "optB88-vdW": [0.0, 2.1, 3.6], "RPBE": [-2.7, -0.1, 1.7], "range": [3.8, 3.2, 2.7], "range_without_RPBE": [1.1, 1.0, 0.8]}}, "backward": {"rev-vdW-DF2_zero_point_change_to_the_top_eV": 0.01, "rev-vdW-DF2_prefactor_over_the_top_at_300_°C_per_s": "2.3e+11", "log10_rate_constant_per_s": {"rev-vdW-DF2": [-6.1, -3.1, -1.0], "r²SCAN+rVV10": [-6.6, -3.4, -1.3], "optB88-vdW": [-5.7, -2.7, -0.6], "RPBE": [-10.8, -6.9, -4.2], "range": [5.1, 4.2, 3.6], "range_without_RPBE": [0.9, 0.7, 0.7]}}}, "in_rev-vdW-DF2": {"apart": {"NbCl5*": "Nb to 2 Nb and 5 Si; Cl to 1 Si (×2); Cl to 1 Nb (×2)", "Si*": "Si to 1 Nb and 3 Si", "NbCl4*": "Nb to 2 Nb and 5 Si; Cl to 1 Si (×2); Cl to 1 Nb (×2)", "SiCl*": "Si to 2 Nb and 2 Si"}, "along_the_path": {"before": {"eV_against_the_top_on_the_structures_mesh": -0.05, "parting_Nb1–Cl3_Å": 2.57, "forming_Cl3–Si7_Å": 2.9, "bonded": "Nb to 3 Nb and 2 Si; Cl to 1 Nb (×3); Cl to 1 Si; Si to 3 Nb and 3 Si"}, "top": {"eV_against_the_top_on_the_structures_mesh": 0.0, "parting_Nb1–Cl3_Å": 2.63, "forming_Cl3–Si7_Å": 2.56, "bonded": "Nb to 3 Nb and 2 Si; Cl to 1 Nb (×3); Cl to 1 Si; Si to 3 Nb and 3 Si"}, "after": {"eV_against_the_top_on_the_structures_mesh": -0.9, "parting_Nb1–Cl3_Å": 4.4, "forming_Cl3–Si7_Å": 2.07, "bonded": "Nb to 3 Nb and 3 Si; Cl to 1 Nb (×2); Cl to 1 Si; Si to 2 Nb and 3 Si"}}, "at_the_top": {"bonds_to_the_slab_Å": {"Nb1–Si(s)": [2.53, 2.63], "Nb1–Nb(s)": [3.28, 3.38, 3.56], "Cl2–Nb(s)": [2.52], "Cl3–Nb(s)": [2.73], "Cl5–Nb(s)": [2.58], "Cl6–Si(s)": [2.24], "Si7–Si(s)": [2.33, 2.35, 2.53], "Si7–Nb(s)": [2.68, 2.68, 3.27]}, "own_bonds_Å": {"Nb1–Cl2": 2.53, "Nb1–Cl3": 2.63, "Nb1–Cl4": 2.36, "Nb1–Cl5": 2.52, "Nb1–Cl6": 2.64, "Cl3–Si7": 2.56}, "bader_charge_e": -1.35, "bader_charges_e": {"Nb1": 1.56, "Cl2": -0.57, "Cl3": -0.58, "Cl4": -0.52, "Cl5": -0.57, "Cl6": -0.63, "Si7": -0.04}, "work_function_eV": {"clean": 4.98, "with_it": 5.39}, "d_band_centre_of_the_bonded_atoms_when_clean_eV": 0.62, "largest_move_of_a_slab_atom_Å": 0.72, "wavenumbers_cm-1": "70 75 86 99 125 142 148 161 167 174 178 205 215 228 232 239 250 259 274 342 346", "structure_Å": "Nb1 0.00 0.00 1.40; Cl2 2.40 -0.69 1.82; Cl3 -2.26 -1.30 1.69; Cl4 -0.05 -0.09 3.76; Cl5 1.14 2.25 1.56; Cl6 -2.01 1.68 1.76; Si7 -3.01 -3.43 0.48; Nb(s) -2.20 -1.39 -1.04; Nb(s) 1.04 2.13 -1.02; Nb(s) 2.43 -0.71 -0.70; Si(s) -1.48 1.25 -0.38; Si(s) 0.17 -2.15 0.07; Si(s) -3.02 -3.85 -2.02; Nb(s) -5.40 -4.95 -1.16; Nb(s) -0.83 -4.35 -0.76; Si(s) -4.96 -2.40 -0.29; Si(s) -3.07 -5.73 -0.01"}}, "doubts": ["Some of these results are doubtful; see the notes after them."], "notes_on_the_results": {"doubts": ["On a rigid slab the saddle has no imaginary mode, so its lowest one is left out of the rates."]}, "run_times": ["a search for a fragment's poses with the learned potential PET-MAD (93 atoms): 1,149 s on 16 vCPUs (AMD EPYC).", "a search for a step's saddles with the learned potential PET-MAD (94 atoms): 1,537 s on 16 vCPUs (AMD EPYC).", "rev-vdW-DF2 search for a saddle and its ends in our DFT code, with the learned potential PET-MAD choosing the steps, 2 runs (94 atoms): 584 to 912 s each on 16 vCPUs (AMD EPYC).", "rev-vdW-DF2 relaxation of a slab in our DFT code (87 atoms): 33 s on 16 vCPUs (AMD EPYC).", "rev-vdW-DF2 single point on a slab in our DFT code, with a search for lower electronic states, 3 runs (87 to 94 atoms): 16 to 301 s each on 16 vCPUs (AMD EPYC).", "r²SCAN+rVV10 single point on a slab in our DFT code, with a search for lower electronic states, 2 runs (87 to 94 atoms): 89 to 183 s each on 16 vCPUs (AMD EPYC).", "optB88-vdW single point on a slab in our DFT code, with a search for lower electronic states, 2 runs (87 to 94 atoms): 42 to 48 s each on 16 vCPUs (AMD EPYC).", "RPBE single point on a slab in our DFT code, with a search for lower electronic states, 2 runs (87 to 94 atoms): 24 to 62 s each on 16 vCPUs (AMD EPYC).", "searches for saddles and their ends with a learned potential, and not DFT (94 atoms): 11 s on one shared H100.", "rev-vdW-DF2 force constants of an adsorbate by finite differences in our DFT code, 2 runs (94 atoms): 318 to 517 s each on 16 vCPUs (AMD EPYC)."]}